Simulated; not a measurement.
{"material": "amorphous Si₇₈La₁₆B₆ oxynitride with 44% N", "family": "silicate glasses and oxynitrides", "design": {"base": "Si", "second": "B", "second_percent": 6, "third": "La", "third_percent": 16, "fourth": null, "fourth_percent": 0, "nitrogen": 44}, "nominal_atomic_percent": {"B": 2.35, "La": 6.28, "N": 26.74, "O": 34.03, "Si": 30.6}, "method": "One cell of this glass, which learned potentials quenched from the melt and DFT then relaxed. One cell's values scatter about the glass's. Springs kept the hot anions from pairing. So fast a quench leaves more disorder than a real glass has, and the composition may really crystallise or unmix. VASP then calculated the cells in r²SCAN+rVV10 at one k-point, without spin. A learned potential proposes how the ions follow a strain or a field, and directions in which it slides are pinned. That can leave one cell's modulus a fifth too high. The moduli are Voigt's averages, an upper bound. Neighbours are counted within 1.32 times the cation's usual distance to its three nearest anions, and their means are over the cations. The mean bond length averages each kind of bond's median. The formation energy is from the elements' crystals and molecules, with no correction. The electrons' responses are plain r²SCAN's. The spectrum is of independent electrons on a finer mesh, with the empty bands raised by HSE06's shift. Tauc's line is fitted where α is 30,000 to 200,000 per cm, and no gap is given where it ends well below the cells' lowest transitions. The index is at 633 nm, from ε∞ in a finite field, with that spectrum's dispersion.", "check_against_measurements": {"summary": "Against measurements on dense films and bulk glasses of oxides and oxynitrides, this method's mean error, and its root-mean-square error in a change, were: density 1% low and 5% (45 cases); Young's modulus 18% low and 21% (29 cases); index 1% high and 3% (34 cases); dielectric constant κ 3% low and 37% (76 cases); Tauc gap 13% low and 23% (31 cases, and 1 with no value). Over amorphous materials of all sorts, they were 1% high and 2% for 50 bond lengths, and 1% high and 13% for 53 coordination numbers. No formation energy or thermal conductivity was compared.", "properties": {"density": {"bar": "met", "least_change_taken_as_resolved": "12%"}, "Young's modulus": {"bar": "missed, with an error in a change of 21% (23% among films), against a bar of 11% and 64% for predicting no change", "least_change_taken_as_resolved": "26%"}, "refractive index": {"bar": "missed, with an error in a change of 4.1% among films, against a bar of 3.5% and 19% for predicting no change", "least_change_taken_as_resolved": "7%"}, "dielectric constant κ": {"bar": "missed, with an error in a change of 37% (45% among films), against a bar of 15% and 90% for predicting no change", "least_change_taken_as_resolved": "45%"}, "Tauc gap": {"bar": "missed, with an error in a change of 23%, against a bar of 9% and 39% for predicting no change", "least_change_taken_as_resolved": "26%"}, "mean bond length": {"bar": "missed, with an error in a change of 2.7% among films, against a bar of 2% and 22% for predicting no change", "least_change_taken_as_resolved": "4%"}, "mean coordination number": {"bar": "missed, with an error in a change of 13% (15% among films), against a bar of 10% and 69% for predicting no change", "least_change_taken_as_resolved": "17%"}}}, "atoms_in_the_cell": {"B": 2, "La": 6, "N": 26, "O": 33, "Si": 30}, "density_g_per_cm3": 3.459, "youngs_modulus_gpa": 103.948, "mean_coordination": 4.289, "mean_bond_length_angstrom": 1.875, "formation_energy_ev_per_atom": -2.187, "static_dielectric_constant": 10.18, "refractive_index": 1.835, "tauc_gap_ev": 5.044, "bulk_modulus_gpa": 78.394, "shear_modulus_gpa": 40.636, "electronic_dielectric_constant": 3.294, "hse06_gap_between_levels_at_gamma_ev": 4.442, "failures": [], "structure_from_the_learned_potential": {"cubic_cell_side_angstrom": 10.801, "positions_angstrom": {"B": [[9.909, 8.949, 0.846], [8.143, 7.481, 0.423]], "La": [[6.241, 7.612, 4.031], [8.269, 0.068, 8.331], [9.279, 0.236, 4.425], [8.446, 3.517, 6.893], [4.523, 0.728, 9.324], [4.093, 3.09, 2.87]], "N": [[6.406, 6.863, 7.824], [0.731, 0.579, 3.719], [1.746, 2.955, 2.347], [4.755, 6.083, 10.016], [5.24, 8.777, 5.981], [3.303, 10.399, 7.547], [8.72, 3.938, 1.538], [10.416, 1.518, 9.446], [7.006, 7.63, 10.404], [5.115, 9.446, 2.851], [8.998, 6.343, 0.482], [9.634, 6.341, 3.13], [8.181, 6.771, 5.58], [9.989, 4.398, 9.412], [3.059, 10.177, 4.815], [6.281, 3.279, 5.661], [8.54, 0.947, 2.125], [0.408, 5.804, 7.113], [9.802, 10.184, 0.191], [2.819, 4.44, 6.341], [0.217, 8.094, 0.968], [7.15, 4.75, 9.903], [1.334, 3.167, 7.877], [7.044, 10.524, 10.729], [6.925, 5.277, 3.42], [1.136, 9.827, 9.416]], "O": [[1.393, 3.35, 10.542], [8.612, 8.841, 3.97], [5.26, 0.655, 5.815], [2.356, 5.443, 8.91], [2.321, 1.894, 5.475], [1.395, 8.317, 7.265], [4.122, 2.362, 7.34], [6.691, 2.612, 3.047], [2.541, 7.592, 10.299], [4.641, 7.0, 1.757], [8.778, 6.293, 8.166], [6.548, 1.782, 7.896], [3.186, 0.804, 2.577], [8.875, 1.448, 6.399], [0.121, 7.19, 9.382], [6.965, 2.41, 0.411], [3.774, 7.402, 7.913], [3.718, 4.998, 3.828], [2.258, 6.753, 5.298], [10.723, 7.844, 5.169], [5.938, 9.701, 8.676], [2.818, 9.076, 2.048], [4.765, 2.93, 9.98], [4.814, 6.25, 5.771], [8.573, 8.591, 1.274], [1.206, 0.694, 0.866], [4.726, 9.112, 0.068], [3.052, 4.907, 1.101], [0.855, 10.696, 6.465], [0.583, 5.35, 1.295], [8.676, 3.763, 4.29], [8.471, 8.848, 7.424], [5.484, 4.448, 1.184]], "Si": [[8.566, 4.97, 3.022], [1.723, 4.814, 7.561], [1.537, 1.279, 2.364], [5.057, 7.434, 6.926], [0.314, 0.296, 10.354], [9.288, 7.448, 4.502], [1.053, 8.232, 10.2], [1.609, 4.098, 1.148], [6.389, 6.291, 9.438], [7.814, 2.436, 1.807], [1.702, 0.399, 5.11], [3.405, 5.591, 5.258], [6.234, 9.179, 10.167], [0.984, 7.204, 6.186], [6.941, 3.791, 4.223], [5.597, 2.046, 6.59], [1.714, 9.859, 7.688], [4.447, 5.668, 0.845], [7.974, 7.335, 7.146], [10.375, 6.562, 1.562], [6.031, 3.609, 10.63], [4.252, 10.132, 6.111], [4.329, 8.618, 1.581], [2.653, 2.791, 6.761], [8.728, 4.734, 10.725], [0.365, 3.006, 9.335], [3.563, 10.083, 3.193], [3.356, 6.652, 9.252], [8.314, 10.62, 0.932], [10.284, 5.961, 8.583]]}}, "structure_relaxed_by_dft": {"cubic_cell_side_angstrom": 10.753, "positions_angstrom": {"B": [[9.863, 8.922, 0.847], [8.091, 7.442, 0.432]], "La": [[6.228, 7.584, 3.987], [8.221, 0.09, 8.293], [9.21, 0.236, 4.431], [8.421, 3.569, 6.871], [4.486, 0.704, 9.322], [4.08, 3.031, 2.862]], "N": [[6.38, 6.827, 7.778], [0.721, 0.558, 3.71], [1.725, 2.936, 2.352], [4.734, 6.024, 9.964], [5.238, 8.737, 5.937], [3.298, 10.361, 7.519], [8.703, 3.905, 1.534], [10.328, 1.524, 9.399], [6.965, 7.585, 10.355], [5.1, 9.419, 2.797], [8.957, 6.319, 0.493], [9.613, 6.316, 3.126], [8.184, 6.687, 5.576], [9.958, 4.39, 9.361], [3.063, 10.129, 4.796], [6.218, 3.309, 5.636], [8.493, 0.909, 2.135], [0.392, 5.796, 7.064], [9.719, 10.134, 0.16], [2.81, 4.425, 6.297], [0.22, 8.078, 0.991], [7.126, 4.708, 9.843], [1.313, 3.147, 7.82], [6.954, 10.479, 10.695], [6.912, 5.274, 3.388], [1.13, 9.802, 9.379]], "O": [[1.394, 3.311, 10.488], [8.542, 8.782, 3.968], [5.273, 0.667, 5.832], [2.319, 5.412, 8.873], [2.345, 1.89, 5.426], [1.396, 8.292, 7.238], [4.103, 2.366, 7.344], [6.655, 2.603, 3.027], [2.531, 7.554, 10.27], [4.633, 6.956, 1.746], [8.731, 6.293, 8.175], [6.549, 1.853, 7.895], [3.159, 0.783, 2.536], [8.839, 1.474, 6.38], [0.116, 7.187, 9.348], [6.971, 2.375, 0.392], [3.748, 7.355, 7.867], [3.718, 4.967, 3.775], [2.258, 6.733, 5.251], [10.688, 7.855, 5.132], [5.92, 9.654, 8.598], [2.787, 9.003, 2.047], [4.719, 2.878, 10.002], [4.807, 6.221, 5.719], [8.512, 8.565, 1.283], [1.165, 0.68, 0.867], [4.673, 9.045, 0.031], [3.045, 4.863, 1.09], [0.854, 10.674, 6.451], [0.584, 5.326, 1.26], [8.643, 3.742, 4.283], [8.446, 8.822, 7.361], [5.495, 4.415, 1.192]], "Si": [[8.547, 4.948, 3.007], [1.706, 4.799, 7.508], [1.503, 1.267, 2.358], [5.037, 7.396, 6.885], [0.28, 0.305, 10.301], [9.258, 7.402, 4.495], [1.052, 8.214, 10.176], [1.602, 4.067, 1.142], [6.366, 6.245, 9.385], [7.799, 2.407, 1.802], [1.699, 0.395, 5.087], [3.401, 5.563, 5.206], [6.193, 9.127, 10.097], [0.99, 7.192, 6.145], [6.899, 3.794, 4.201], [5.578, 2.08, 6.592], [1.71, 9.83, 7.664], [4.44, 5.613, 0.844], [7.942, 7.302, 7.113], [10.341, 6.539, 1.562], [6.019, 3.569, 10.586], [4.255, 10.092, 6.094], [4.3, 8.567, 1.554], [2.642, 2.782, 6.727], [8.703, 4.706, 10.679], [0.357, 2.993, 9.282], [3.548, 10.026, 3.173], [3.337, 6.611, 9.215], [8.23, 10.531, 0.943], [10.245, 5.954, 8.551]]}}, "run_times": ["melt and quench on the learned potential PET-MAD-S 1.6, 6 runs (97 to 102 atoms): 4,440 to 7,670 s each on 4 vCPUs (AMD EPYC, Intel Xeon).", "r²SCAN+rVV10 relaxation in VASP, 6 runs (97 to 102 atoms): 271 to 3,839 s each on 16 vCPUs (AMD EPYC, Intel Xeon).", "r²SCAN response to a field in VASP, 3 runs (97 to 102 atoms): 876 to 1,918 s each on 16 vCPUs (AMD EPYC, Intel Xeon).", "r²SCAN+rVV10 force constants in VASP, 3 runs (97 to 102 atoms): 470 to 972 s each on 16 vCPUs (Intel Xeon).", "r²SCAN+rVV10 elastic constants in VASP, 6 runs (97 to 102 atoms): 795 to 2,296 s each on 16 vCPUs (AMD EPYC, Intel Xeon).", "HSE06 levels in VASP, 4 runs (97 to 102 atoms): 176 to 962 s each on 16 vCPUs (AMD EPYC, Intel Xeon).", "r²SCAN optical spectrum in VASP, 4 runs (97 to 102 atoms): 510 to 892 s each on 16 vCPUs (AMD EPYC, Intel Xeon).", "r²SCAN response to a field in VASP, with no result: 133 s on 16 vCPUs (AMD EPYC)."]}